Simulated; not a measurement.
{"formula": "RbTl2PbBr5", "space_group": "Immm", "property": "band gap", "method": {"name": "HSE06, without phonons or spin–orbit coupling, but for the values that name the coupling", "program": "dft", "known_error": "In our tests on ten halides of Tl or Pb, HSE06 without spin–orbit coupling missed the measured gap by 0.3 eV on average, either way."}, "notes": ["The change that spin–orbit coupling makes to the gap is from HSE06 made self-consistent with it.", "In our tests on five halides of Tl or Pb, HSE06's gap with the coupling was 0.4 to 1.0 eV narrower than the measured one.", "Coordinates of k are in the reciprocal axes of the conventional cell."], "values": {"band_gap_eV": 3.09, "gap_type": "direct", "valence_top_at": "zone-boundary point k = (0.5, 0, 0.5)", "conduction_bottom_at": "zone-boundary point k = (0.5, 0, 0.5)", "least_direct_gap_eV": 3.09, "band_gap_with_spin_orbit_eV": 2.38, "least_direct_gap_with_spin_orbit_eV": 2.38}, "structure": {"cell": {"a": 5.682, "b": 7.863, "c": 16.048}, "sites": [["Rb", "2a", 0, 0, 0], ["Tl", "4j", 0.5, 0, 0.2929], ["Pb", "2c", 0.5, 0.5, 0], ["Br", "2d", 0.5, 0, 0.5], ["Br", "8l", 0, 0.2567, 0.3631]], "relaxed_in": "r²SCAN+rVV10", "starting_structure": "a calculated one from the Alexandria database"}, "ground_state": {"method": "r²SCAN+rVV10", "program": "dft", "energy_above_hull_meV_per_atom": 103, "band_gap_eV": 2.76, "band_gap_with_spin_orbit_eV": 2.05, "magnetic_order": "none"}, "run_times": {"this_property": ["HSE06 single point with band energies, 2 runs (9 atoms): 12 s (9 k-points, bands at 1 k-point) and 27 s (32 k-points, bands at 3 k-points) on 16 vCPUs (Intel Xeon).", "HSE06+SOC single point with band energies (9 atoms, 9 k-points, bands at 1 k-point): 37 s on 16 vCPUs (Intel Xeon).", "Together these used 20 vCPU-minutes."]}}